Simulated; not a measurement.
{"material": "amorphous Ta₁O₁.₈₂N₀.₄₅ on Ga₂AsP", "family": "amorphous insulators on silicon, germanium and other cubic channels", "design": {"channel": "Ga2AsP", "host": "Ta", "guest": null, "share": 0.1, "nitrogen": 0.2}, "what": "one periodic stack of amorphous Ta₁O₁.₈₂N₀.₄₅ and Ga₂AsP(001), with two interfaces", "formula": "Ga48Ta37As20N19O76P20", "method": "A stack is periodic, with two abrupt interfaces on Ga₂AsP(001), and has no native oxide, interlayer, hydrogen or fixed charge. Both of the channel's faces end in Ga. The insulator has just enough extra anions to take the electrons of the faces' cut bonds. The channel is an unstrained, ordered cell of eight atoms, and not a random alloy. The insulator was melted and quenched between the faces by the learned potential PET-MAD, with every mass set to 25 u, under restraints that keep the channel whole, its back bonds free of anions, the anions apart and the film unpolarised. Then r²SCAN relaxed it for up to about eight steps at one k-point, with the channel's inner planes held, and lined up the two sides by the potentials at their atoms. The insulator's edges are medians over 6 cells of the glass alone, which PET-MAD quenched and r²SCAN relaxed. They are from PBE0 with 1/ε∞ of exact exchange, in one snapshot of PET-MAD's zero-point and 300 K vibrations. The channel's edges are HSE06's at r²SCAN's lattice, with the valence edge raised as spin–orbit coupling raises r²SCAN's. The code is our DFT code, but for the channel's lattice and spin–orbit shift and the glass's ε∞, which are VASP's.", "check_against_measurements": {"summary": "This method failed its check, against internal photoemission from one group on 12 channels and photoemission from seven groups on silicon. Between channels, a change in the insulator's conduction edge over the channel's valence edge was 0.68 eV off (root mean square), where 0.5 was allowed and predicting no change gives 0.70. A change of insulator was 0.69 eV off for electrons, against 0.64, and 0.87 for holes, against 0.92. Without silica, both were about twice as far off as predicting no change. Against internal photoemission, the conduction edges of insulators other than silica lay 0.5 eV too low on silicon, on average, and 0.5 eV too high on germanium. Barriers for holes were 0.7 eV too high on average, and Al₂O₃'s and HfO₂'s on silicon 0.9 to 2.3 eV too high. Nine of the alloy channels weren't compared, SiGe among them. The channel's gap, which the barrier for electrons subtracts, is unchecked, as are the density, the permittivity and the bonds.", "properties": {}}, "caveats": ["The potential feels no long-range field, and it sets where the ions near the interface end up, and so the interface's dipole. Melting eight pairs again in r²SCAN moved their mean barriers by up to 0.7 eV, and the standard errors leave that out.", "A stack has a gap if r²SCAN gives it over 0.3 eV at its one k-point. The others are averaged in, and the mean is unsound if they are the majority.", "By our own rule, a cell is partly crystallised if its cations' strongest Bragg peak is over half a perfect crystal's. Glassy ones have 0.15 to 0.4 of it, and some lie between.", "The hybrid's gaps of these glasses can miss those of real films by about 2 eV either way. Silica's is 9.9 eV against a measured 8.9 (Afanas'ev and Stesmans, 2000)."], "this_stack": {"electron_barrier_ev": 0.366, "hole_barrier_ev": 1.994, "r2scan_gap_at_one_k_point_ev": 1.573}, "mean_of_all_stacks": {"electron_barrier_ev": 0.449, "hole_barrier_ev": 1.912, "percent_with_a_gap": 100.0}, "partly_crystallised": false, "strongest_bragg_peak_of_the_cations": 0.187, "mean_atom_of_the_channel_faces": {"bonds_to_insulator_anions": 1.938, "bonds_to_insulator_cations": 0.062, "bonds_along_the_face": 0.0, "share_with_under_four_bonds": 0.125}, "largest_force_left_ev_angstrom": 0.075, "quench_ps": 13.8, "structure_from_learned_potential": {"lattice_angstrom": [[11.115, 0.0, 0.0], [0.0, 11.115, 0.0], [0.0, 0.0, 31.418]], "sites_fractional": [["Ga", 0.0338, 0.0122, 0.439], ["Ga", 0.2365, 0.2513, 0.4337], ["Ga", 0.0123, 0.5386, 0.4496], ["Ga", 0.2621, 0.7139, 0.4474], ["Ga", 0.4866, 0.0428, 0.4496], ["Ga", 0.718, 0.2385, 0.4575], ["Ga", 0.5075, 0.4382, 0.4487], ["Ga", 0.7165, 0.761, 0.4325], ["P", 0.1075, 0.3874, 0.4008], ["As", 0.3731, 0.1326, 0.3929], ["P", 0.1448, 0.8661, 0.4006], ["As", 0.3951, 0.6048, 0.4015], ["P", 0.6361, 0.3582, 0.3967], ["As", 0.8725, 0.1265, 0.4041], ["P", 0.6061, 0.9034, 0.3984], ["As", 0.8721, 0.6374, 0.3998], ["Ga", 0.9962, 0.2486, 0.3564], ["Ga", 0.2457, 0.9956, 0.3534], ["Ga", 0.0099, 0.7572, 0.3549], ["Ga", 0.2468, 0.5006, 0.3563], ["Ga", 0.5088, 0.2525, 0.3513], ["Ga", 0.7511, 0.0074, 0.3552], ["Ga", 0.5014, 0.7495, 0.3556], ["Ga", 0.7467, 0.5006, 0.3548], ["P", 0.125, 0.125, 0.3096], ["As", 0.375, 0.375, 0.3096], ["P", 0.125, 0.625, 0.3096], ["As", 0.375, 0.875, 0.3096], ["P", 0.625, 0.125, 0.3096], ["As", 0.875, 0.375, 0.3096], ["P", 0.625, 0.625, 0.3096], ["As", 0.875, 0.875, 0.3096], ["Ga", 0.0044, 0.0, 0.2653], ["Ga", 0.2456, 0.25, 0.2653], ["Ga", 0.0044, 0.5, 0.2653], ["Ga", 0.2456, 0.75, 0.2653], ["Ga", 0.5044, 0.0, 0.2653], ["Ga", 0.7456, 0.25, 0.2653], ["Ga", 0.5044, 0.5, 0.2653], ["Ga", 0.7456, 0.75, 0.2653], ["P", 0.125, 0.375, 0.2211], ["As", 0.375, 0.125, 0.2211], ["P", 0.125, 0.875, 0.2211], ["As", 0.375, 0.625, 0.2211], ["P", 0.625, 0.375, 0.2211], ["As", 0.875, 0.125, 0.2211], ["P", 0.625, 0.875, 0.2211], ["As", 0.875, 0.625, 0.2211], ["Ga", 0.0044, 0.25, 0.1769], ["Ga", 0.2456, 0.0, 0.1769], ["Ga", 0.0044, 0.75, 0.1769], ["Ga", 0.2456, 0.5, 0.1769], ["Ga", 0.5044, 0.25, 0.1769], ["Ga", 0.7456, 0.0, 0.1769], ["Ga", 0.5044, 0.75, 0.1769], ["Ga", 0.7456, 0.5, 0.1769], ["P", 0.125, 0.125, 0.1327], ["As", 0.375, 0.375, 0.1327], ["P", 0.125, 0.625, 0.1327], ["As", 0.375, 0.875, 0.1327], ["P", 0.625, 0.125, 0.1327], ["As", 0.875, 0.375, 0.1327], ["P", 0.625, 0.625, 0.1327], ["As", 0.875, 0.875, 0.1327], ["Ga", 0.0074, 0.0033, 0.0843], ["Ga", 0.247, 0.2452, 0.0871], ["Ga", 0.9973, 0.5071, 0.0917], ["Ga", 0.2455, 0.7539, 0.0884], ["Ga", 0.5074, 0.0002, 0.0871], ["Ga", 0.7431, 0.2464, 0.0861], ["Ga", 0.5038, 0.4981, 0.0889], ["Ga", 0.7472, 0.7515, 0.0881], ["P", 0.1139, 0.3813, 0.0486], ["As", 0.3777, 0.1155, 0.0407], ["P", 0.1395, 0.8768, 0.039], ["As", 0.3808, 0.6305, 0.046], ["P", 0.6177, 0.3746, 0.0433], ["As", 0.8732, 0.1281, 0.0378], ["P", 0.6302, 0.8751, 0.0421], ["As", 0.8792, 0.63, 0.0452], ["Ga", 0.9617, 0.3064, 0.0014], ["Ga", 0.2951, 0.9621, 0.9897], ["Ga", 0.0201, 0.741, 0.999], ["Ga", 0.2115, 0.5366, 0.0151], ["Ga", 0.4957, 0.2537, 0.9974], ["Ga", 0.7787, 0.9604, 0.9959], ["Ga", 0.5129, 0.7475, 0.9978], ["Ga", 0.7331, 0.5165, 0.0041], ["N", 0.3908, 0.047, 0.4997], ["O", 0.2404, 0.0603, 0.9409], ["O", 0.3578, 0.3548, 0.4628], ["Ta", 0.9451, 0.5901, 0.6634], ["O", 0.5985, 0.3083, 0.7207], ["O", 0.3365, 0.1133, 0.5722], ["O", 0.716, 0.9352, 0.6457], ["O", 0.0285, 0.0264, 0.8408], ["Ta", 0.3832, 0.959, 0.7973], ["O", 0.5465, 0.5223, 0.6915], ["O", 0.6941, 0.7844, 0.8151], ["O", 0.4983, 0.3404, 0.7932], ["Ta", 0.8959, 0.7609, 0.8163], ["O", 0.7522, 0.9977, 0.9363], ["Ta", 0.8818, 0.9126, 0.6563], ["O", 0.158, 0.1186, 0.4633], ["O", 0.302, 0.7267, 0.6906], ["O", 0.3941, 0.5507, 0.9342], ["O", 0.9835, 0.2605, 0.8318], ["O", 0.5909, 0.1661, 0.9595], ["O", 0.873, 0.6108, 0.7905], ["O", 0.2482, 0.0577, 0.7153], ["O", 0.2089, 0.2701, 0.5252], ["O", 0.6106, 0.7293, 0.4755], ["O", 0.2645, 0.507, 0.5551], ["Ta", 0.7144, 0.9719, 0.7995], ["N", 0.4118, 0.766, 0.8228], ["Ta", 0.2289, 0.0985, 0.5244], ["O", 0.3628, 0.2941, 0.9639], ["O", 0.3296, 0.4306, 0.7339], ["O", 0.4462, 0.8945, 0.6558], ["Ta", 0.4976, 0.4413, 0.7419], ["O", 0.2741, 0.3814, 0.8285], ["N", 0.6144, 0.6218, 0.9765], ["N", 0.3455, 0.7275, 0.5023], ["O", 0.965, 0.0856, 0.9154], ["O", 0.6684, 0.5805, 0.5423], ["O", 0.8683, 0.7932, 0.8751], ["Ta", 0.1363, 0.0612, 0.6715], ["Ta", 0.5542, 0.6766, 0.8242], ["N", 0.1403, 0.6204, 0.4752], ["Ta", 0.9076, 0.1409, 0.8627], ["N", 0.4064, 0.8507, 0.9625], ["O", 0.6622, 0.2164, 0.5591], ["Ta", 0.5763, 0.5535, 0.9211], ["O", 0.5238, 0.9915, 0.8971], ["O", 0.801, 0.3985, 0.5565], ["N", 0.0627, 0.4401, 0.7921], ["Ta", 0.959, 0.8907, 0.5392], ["O", 0.064, 0.7775, 0.8197], ["Ta", 0.7534, 0.2478, 0.7288], ["O", 0.541, 0.5805, 0.7737], ["O", 0.4757, 0.5115, 0.5095], ["Ta", 0.8675, 0.5698, 0.545], ["O", 0.7819, 0.368, 0.773], ["Ta", 0.1061, 0.3768, 0.8507], ["O", 0.9079, 0.7635, 0.6813], ["O", 0.8636, 0.7467, 0.5379], ["Ta", 0.6267, 0.4124, 0.548], ["Ta", 0.5072, 0.6879, 0.519], ["O", 0.3017, 0.7122, 0.588], ["O", 0.1234, 0.2209, 0.6519], ["Ta", 0.4943, 0.127, 0.5443], ["O", 0.239, 0.6347, 0.7827], ["Ta", 0.3965, 0.2604, 0.8301], ["O", 0.086, 0.6597, 0.6356], ["Ta", 0.1879, 0.6562, 0.5337], ["O", 0.6022, 0.1279, 0.4814], ["Ta", 0.2222, 0.2431, 0.9362], ["O", 0.9649, 0.9189, 0.4808], ["O", 0.6275, 0.3973, 0.9301], ["Ta", 0.6731, 0.5575, 0.6521], ["Ta", 0.8258, 0.1899, 0.5498], ["O", 0.7818, 0.2217, 0.6697], ["Ta", 0.4267, 0.8503, 0.9016], ["O", 0.8374, 0.0239, 0.5473], ["O", 0.5505, 0.7391, 0.8949], ["N", 0.1386, 0.626, 0.9702], ["O", 0.6182, 0.4488, 0.6117], ["O", 0.7512, 0.5658, 0.9005], ["Ta", 0.8135, 0.4144, 0.9146], ["N", 0.2024, 0.9165, 0.6488], ["O", 0.5519, 0.978, 0.8115], ["Ta", 0.6301, 0.1226, 0.9055], ["O", 0.1049, 0.7983, 0.5474], ["O", 0.0791, 0.8898, 0.9116], ["Ta", 0.9041, 0.476, 0.7507], ["O", 0.9737, 0.4219, 0.6439], ["N", 0.0515, 0.5433, 0.7158], ["N", 0.8521, 0.4124, 0.9733], ["O", 0.6373, 0.3704, 0.4869], ["O", 0.0808, 0.2531, 0.9649], ["O", 0.8291, 0.5926, 0.6162], ["Ta", 0.1573, 0.0219, 0.881], ["Ta", 0.3357, 0.385, 0.5246], ["O", 0.9296, 0.3076, 0.7192], ["O", 0.5345, 0.5408, 0.858], ["O", 0.5569, 0.0133, 0.5833], ["N", 0.9013, 0.8447, 0.9735], ["O", 0.9672, 0.4245, 0.8871], ["Ta", 0.9079, 0.9078, 0.9186], ["O", 0.259, 0.8701, 0.7646], ["Ta", 0.2248, 0.7489, 0.637], ["O", 0.9273, 0.2131, 0.5979], ["O", 0.865, 0.8905, 0.7804], ["O", 0.2831, 0.7336, 0.8945], ["N", 0.7638, 0.0458, 0.8499], ["O", 0.4625, 0.9376, 0.7387], ["Ta", 0.9517, 0.2624, 0.6553], ["O", 0.1656, 0.583, 0.8611], ["O", 0.7343, 0.098, 0.7569], ["O", 0.8896, 0.5222, 0.489], ["N", 0.1896, 0.204, 0.8758], ["Ta", 0.571, 0.8727, 0.6189], ["O", 0.5367, 0.7832, 0.5674], ["O", 0.7807, 0.2435, 0.8937], ["Ta", 0.2302, 0.7345, 0.8326], ["N", 0.3481, 0.1244, 0.8007], ["O", 0.0937, 0.0251, 0.5452], ["O", 0.9504, 0.8959, 0.605], ["Ta", 0.3268, 0.8965, 0.7075], ["O", 0.1958, 0.411, 0.9114], ["O", 0.5138, 0.2167, 0.8737], ["Ta", 0.2339, 0.58, 0.9206], ["N", 0.969, 0.0448, 0.6829], ["O", 0.6226, 0.713, 0.6414], ["N", 0.4635, 0.3079, 0.5528], ["O", 0.8538, 0.232, 0.4939], ["N", 0.8068, 0.5332, 0.6999], ["N", 0.2833, 0.9285, 0.855], ["Ta", 0.1773, 0.5035, 0.754], ["O", 0.0318, 0.5722, 0.5549]]}, "structure_after_r2scan": {"lattice_angstrom": [[11.115, 0.0, 0.0], [0.0, 11.115, 0.0], [0.0, 0.0, 31.418]], "sites_fractional": [["Ga", 0.033, 0.0101, 0.4372], ["Ga", 0.2348, 0.2516, 0.4343], ["Ga", 0.0056, 0.538, 0.4488], ["Ga", 0.2549, 0.714, 0.448], ["Ga", 0.4909, 0.0397, 0.4484], ["Ga", 0.7067, 0.2535, 0.4573], ["Ga", 0.5025, 0.4402, 0.4421], ["Ga", 0.7101, 0.7543, 0.4355], ["P", 0.1059, 0.3865, 0.4009], ["As", 0.3724, 0.1329, 0.3935], ["P", 0.1451, 0.8637, 0.3999], ["As", 0.3917, 0.6076, 0.4016], ["P", 0.635, 0.3563, 0.394], ["As", 0.8728, 0.1283, 0.4044], ["P", 0.6094, 0.9015, 0.3996], ["As", 0.8675, 0.6385, 0.3995], ["Ga", 0.9966, 0.247, 0.3562], ["Ga", 0.2453, 0.9961, 0.3533], ["Ga", 0.0086, 0.7567, 0.3547], ["Ga", 0.2451, 0.4989, 0.3562], ["Ga", 0.5056, 0.2485, 0.3503], ["Ga", 0.7526, 0.0079, 0.3556], ["Ga", 0.5029, 0.7503, 0.3558], ["Ga", 0.7473, 0.5014, 0.3541], ["P", 0.125, 0.125, 0.3096], ["As", 0.375, 0.375, 0.3096], ["P", 0.125, 0.625, 0.3096], ["As", 0.375, 0.875, 0.3096], ["P", 0.625, 0.125, 0.3096], ["As", 0.875, 0.375, 0.3096], ["P", 0.625, 0.625, 0.3096], ["As", 0.875, 0.875, 0.3096], ["Ga", 0.0044, 0.0, 0.2653], ["Ga", 0.2456, 0.25, 0.2653], ["Ga", 0.0044, 0.5, 0.2653], ["Ga", 0.2456, 0.75, 0.2653], ["Ga", 0.5044, 0.0, 0.2653], ["Ga", 0.7456, 0.25, 0.2653], ["Ga", 0.5044, 0.5, 0.2653], ["Ga", 0.7456, 0.75, 0.2653], ["P", 0.125, 0.375, 0.2211], ["As", 0.375, 0.125, 0.2211], ["P", 0.125, 0.875, 0.2211], ["As", 0.375, 0.625, 0.2211], ["P", 0.625, 0.375, 0.2211], ["As", 0.875, 0.125, 0.2211], ["P", 0.625, 0.875, 0.2211], ["As", 0.875, 0.625, 0.2211], ["Ga", 0.0044, 0.25, 0.1769], ["Ga", 0.2456, 0.0, 0.1769], ["Ga", 0.0044, 0.75, 0.1769], ["Ga", 0.2456, 0.5, 0.1769], ["Ga", 0.5044, 0.25, 0.1769], ["Ga", 0.7456, 0.0, 0.1769], ["Ga", 0.5044, 0.75, 0.1769], ["Ga", 0.7456, 0.5, 0.1769], ["P", 0.125, 0.125, 0.1327], ["As", 0.375, 0.375, 0.1327], ["P", 0.125, 0.625, 0.1327], ["As", 0.375, 0.875, 0.1327], ["P", 0.625, 0.125, 0.1327], ["As", 0.875, 0.375, 0.1327], ["P", 0.625, 0.625, 0.1327], ["As", 0.875, 0.875, 0.1327], ["Ga", 0.0072, 0.0034, 0.0846], ["Ga", 0.2464, 0.2443, 0.0874], ["Ga", 0.9981, 0.5065, 0.092], ["Ga", 0.2453, 0.753, 0.0885], ["Ga", 0.5068, 0.0002, 0.0874], ["Ga", 0.7417, 0.2461, 0.0865], ["Ga", 0.5042, 0.4979, 0.0892], ["Ga", 0.7467, 0.7507, 0.0885], ["P", 0.1123, 0.3787, 0.0488], ["As", 0.3746, 0.1138, 0.0407], ["P", 0.1368, 0.8746, 0.0392], ["As", 0.3805, 0.6292, 0.0457], ["P", 0.6154, 0.3727, 0.0429], ["As", 0.8704, 0.1266, 0.0383], ["P", 0.628, 0.8727, 0.0424], ["As", 0.8765, 0.6263, 0.0454], ["Ga", 0.9569, 0.3055, 0.0025], ["Ga", 0.2901, 0.9593, 0.9908], ["Ga", 0.0176, 0.7365, 0.9999], ["Ga", 0.2114, 0.5333, 0.0156], ["Ga", 0.4913, 0.2516, 0.9969], ["Ga", 0.7763, 0.958, 0.9973], ["Ga", 0.5118, 0.7451, 0.9976], ["Ga", 0.7295, 0.5149, 0.0037], ["N", 0.3937, 0.0421, 0.498], ["O", 0.2347, 0.0539, 0.9408], ["O", 0.3573, 0.3648, 0.4628], ["Ta", 0.9449, 0.5909, 0.6628], ["O", 0.6001, 0.3114, 0.7193], ["O", 0.3368, 0.1059, 0.5705], ["O", 0.7155, 0.9384, 0.6481], ["O", 0.0225, 0.0182, 0.8412], ["Ta", 0.3784, 0.953, 0.7977], ["O", 0.5448, 0.5273, 0.6925], ["O", 0.6899, 0.7771, 0.8167], ["O", 0.5003, 0.3338, 0.7919], ["Ta", 0.8867, 0.7539, 0.8179], ["O", 0.7467, 0.9914, 0.9369], ["Ta", 0.8822, 0.9162, 0.656], ["O", 0.1588, 0.1131, 0.4616], ["O", 0.3042, 0.7318, 0.6879], ["O", 0.3869, 0.54, 0.9364], ["O", 0.9754, 0.2525, 0.8295], ["O", 0.5858, 0.1583, 0.9603], ["O", 0.8726, 0.6039, 0.7918], ["O", 0.2505, 0.0608, 0.708], ["O", 0.2113, 0.2625, 0.522], ["O", 0.5945, 0.7175, 0.4747], ["O", 0.2379, 0.4929, 0.5549], ["Ta", 0.7104, 0.9676, 0.7982], ["N", 0.4028, 0.7606, 0.8213], ["Ta", 0.2311, 0.0914, 0.5224], ["O", 0.3578, 0.2864, 0.9628], ["O", 0.3306, 0.4329, 0.7351], ["O", 0.4432, 0.9056, 0.654], ["Ta", 0.4988, 0.443, 0.7421], ["O", 0.2731, 0.3677, 0.8326], ["N", 0.6111, 0.6191, 0.9749], ["N", 0.3362, 0.7264, 0.5019], ["O", 0.9585, 0.0739, 0.916], ["O", 0.6674, 0.5852, 0.5425], ["O", 0.8632, 0.7823, 0.8771], ["Ta", 0.1399, 0.0652, 0.6637], ["Ta", 0.5458, 0.6737, 0.8273], ["N", 0.1338, 0.6178, 0.4749], ["Ta", 0.9047, 0.1341, 0.8627], ["N", 0.4021, 0.849, 0.9632], ["O", 0.6576, 0.2232, 0.5564], ["Ta", 0.5673, 0.5429, 0.9214], ["O", 0.5204, 0.9855, 0.8972], ["O", 0.7922, 0.4023, 0.5556], ["N", 0.0662, 0.4309, 0.7916], ["Ta", 0.9552, 0.8933, 0.5371], ["O", 0.0575, 0.7733, 0.8222], ["Ta", 0.7521, 0.2443, 0.7273], ["O", 0.5449, 0.5748, 0.7765], ["O", 0.4636, 0.518, 0.5261], ["Ta", 0.8527, 0.5736, 0.543], ["O", 0.7821, 0.3631, 0.7723], ["Ta", 0.0999, 0.3635, 0.8507], ["O", 0.9101, 0.7654, 0.6796], ["O", 0.8556, 0.7521, 0.5363], ["Ta", 0.6145, 0.4158, 0.5496], ["Ta", 0.4941, 0.6909, 0.5214], ["O", 0.2986, 0.6994, 0.5851], ["O", 0.1226, 0.2265, 0.6456], ["Ta", 0.4949, 0.1263, 0.5428], ["O", 0.2285, 0.6359, 0.7829], ["Ta", 0.4024, 0.2571, 0.8301], ["O", 0.0878, 0.6564, 0.6361], ["Ta", 0.1731, 0.6477, 0.5348], ["O", 0.5986, 0.1355, 0.4808], ["Ta", 0.2133, 0.2372, 0.9373], ["O", 0.9645, 0.9148, 0.4786], ["O", 0.6207, 0.3894, 0.9325], ["Ta", 0.67, 0.5634, 0.6522], ["Ta", 0.8222, 0.201, 0.5469], ["O", 0.7814, 0.2178, 0.6686], ["Ta", 0.4201, 0.847, 0.9026], ["O", 0.8395, 0.0353, 0.5422], ["O", 0.5433, 0.7347, 0.8946], ["N", 0.1364, 0.6221, 0.9709], ["O", 0.6089, 0.456, 0.6118], ["O", 0.7385, 0.553, 0.8975], ["Ta", 0.8074, 0.4063, 0.9144], ["N", 0.1945, 0.9132, 0.643], ["O", 0.5485, 0.9687, 0.8109], ["Ta", 0.6284, 0.115, 0.9067], ["O", 0.0959, 0.7941, 0.5487], ["O", 0.0733, 0.8785, 0.912], ["Ta", 0.8996, 0.4738, 0.7497], ["O", 0.9695, 0.4241, 0.6434], ["N", 0.0473, 0.5429, 0.7157], ["N", 0.8485, 0.4106, 0.9726], ["O", 0.6183, 0.3887, 0.4858], ["O", 0.0751, 0.2426, 0.9675], ["O", 0.8232, 0.5946, 0.6171], ["Ta", 0.1496, 0.0124, 0.8824], ["Ta", 0.3311, 0.3854, 0.5246], ["O", 0.9264, 0.3084, 0.7174], ["O", 0.5135, 0.5354, 0.8596], ["O", 0.5649, 0.0184, 0.5826], ["N", 0.8971, 0.8411, 0.9753], ["O", 0.9606, 0.4138, 0.886], ["Ta", 0.9017, 0.8995, 0.9199], ["O", 0.252, 0.8789, 0.7621], ["Ta", 0.2262, 0.7469, 0.6343], ["O", 0.9214, 0.2203, 0.5959], ["O", 0.8592, 0.8819, 0.7807], ["O", 0.2815, 0.7244, 0.8957], ["N", 0.7608, 0.0419, 0.8487], ["O", 0.4596, 0.9343, 0.7387], ["Ta", 0.9511, 0.2618, 0.6534], ["O", 0.1595, 0.5763, 0.862], ["O", 0.7308, 0.0935, 0.756], ["O", 0.8797, 0.5263, 0.4877], ["N", 0.1677, 0.1953, 0.8775], ["Ta", 0.5713, 0.88, 0.6191], ["O", 0.5306, 0.7905, 0.5686], ["O", 0.7771, 0.2353, 0.8955], ["Ta", 0.2197, 0.7263, 0.8348], ["N", 0.3485, 0.1191, 0.8021], ["O", 0.0942, 0.0199, 0.5432], ["O", 0.9374, 0.9031, 0.6029], ["Ta", 0.3251, 0.9001, 0.7065], ["O", 0.1863, 0.4026, 0.9125], ["O", 0.5166, 0.2114, 0.8737], ["Ta", 0.2279, 0.5719, 0.9214], ["N", 0.9748, 0.0534, 0.6789], ["O", 0.6186, 0.7182, 0.6425], ["N", 0.4572, 0.3025, 0.5526], ["O", 0.8457, 0.2491, 0.4912], ["N", 0.8035, 0.5356, 0.7006], ["N", 0.2797, 0.9214, 0.8562], ["Ta", 0.1745, 0.5018, 0.7534], ["O", 0.0188, 0.5749, 0.5546]]}, "definitions": "The barrier for holes is the channel's valence edge less the insulator's, and that for electrons is the insulator's conduction edge less the channel's. By our own rule, the glass's valence edge passes over one filled level for every 20 anions, which in oxides usually puts it 0.2 to 0.7 eV under the highest, and with nitrogen can put it further. Its conduction edge passes over up to as many empty levels that are spread over fewer than ten atoms.", "run_times": ["r²SCAN and HSE06 on the channel's crystal in our DFT code (8 atoms): 49 s on 16 vCPUs (AMD EPYC).", "melt, quench and vibrations of the glass with PET-MAD, 6 runs (98 atoms): 875 to 1,927 s each on 4 vCPUs (AMD EPYC, Intel Xeon).", "r²SCAN relaxation of the glass in our DFT code, 6 runs (98 atoms): 231 to 606 s each on 16 vCPUs (AMD EPYC, Intel Xeon).", "levels of the glass in our DFT code, once with HSE06 and twice with dielectric-dependent PBE0, 6 runs (98 atoms): 158 to 317 s each on 16 vCPUs (AMD EPYC).", "melt and quench of the insulator on the channel with PET-MAD, 10 runs (220 atoms): 683 to 1,591 s each on 16 vCPUs (AMD EPYC, Intel Xeon).", "r²SCAN relaxation of the stack in our DFT code, 10 runs (220 atoms): 181 to 378 s each on 16 vCPUs (AMD EPYC, Intel Xeon)."]}